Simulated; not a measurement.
{"formula": "Mg4RuGa5", "space_group": "I4mm", "property": "relaxed structure and formation energy", "method": {"name": "r²SCAN", "program": "dft", "known_error": "On alloys and other crystals with few anions or none in our tests, it missed measured formation enthalpies by 0.05 eV per atom and volumes by 1.5% on average. Its competing phases and elements may have used any of our builds. Put on one zero, their energies agreed within 0.13 meV per atom in nine of ten, but about one magnetic run in fifty ended in another state."}, "notes": ["A learned potential took the relaxation's first steps, and DFT finished it. No distortion of lower symmetry was looked for, except any that an order of spins or orbitals brings, so the crystal may be unstable against one.", "The hull is built from a list of measured and predicted phases of these elements, in the same method. Most of those were relaxed by a learned potential and then loosely by DFT, which in a few left the potential's cell as it was.", "In our tests the cohesive energies of 22 transition metals missed by 0.4 eV per atom on average, and a compound carries its elements' errors in proportion.", "The states at the Fermi level are averaged over about 0.1 eV.", "A label such as Ga1 counts that element's sites, in the structure's order.", "The formation energy is relative to hcp Mg, hcp Ru and α-Ga.", "Our list of phases has no other structure of this formula, so none was compared."], "structure": {"cell": {"a": 9.071, "c": 4.655}, "sites": [["Mg", "8d", 0.2989, 0, 0], ["Ru", "2a", 0, 0, 0.272], ["Ga", "2a", 0, 0, 0.7776], ["Ga", "8c", 0.1868, 0.1868, 0.4469]], "relaxed_in": "r²SCAN", "before_relaxation": {"source": "a calculated one from the Alexandria database", "space_group": "I4mm", "cell": {"a": 9.103, "c": 4.764}, "sites": [["Mg", "8d", 0.2985, 0, 0], ["Ru", "2a", 0, 0, 0.2691], ["Ga", "2a", 0, 0, 0.7757], ["Ga", "8c", 0.1868, 0.1868, 0.448]]}}, "values": {"formation_energy_eV_per_atom": -0.165, "energy_above_hull_meV_per_atom": 105, "cohesive_energy_eV_per_atom": 2.9, "band_gap_eV": 0.0, "states_at_fermi_level_per_eV_per_atom": 0.17, "unenhanced_sommerfeld_coefficient_mJ_per_K2_per_mol_of_atoms": 0.41, "density_g_per_cm3": 4.74, "volume_Å3_per_atom": 19.15, "magnetic_order": "none", "dimensions_of_bonding": 3, "is_polar": true, "nearest_neighbours_Å": {"Ru–Ga": 2.3, "Mg–Ga": 2.85}, "neighbours": {"Mg": "7 Ga at 2.85 to 3.25 Å, 1 Ru at 2.99 Å and 5 Mg (4 at 3.48 and 1 at 3.65 Å)", "Ru": "6 Ga (1 at 2.30, 1 at 2.35 and 4 at 2.53 Å) and 4 Mg at 2.99 Å", "Ga1": "2 Ru at 2.30 and 2.35 Å (180° apart), 4 Ga at 2.85 Å and 4 Mg at 2.90 Å", "Ga2": "1 Ru at 2.53 Å, 3 Ga (2 at 2.84 and 1 at 2.85 Å) and 6 Mg (2 at 2.85, 2 at 2.87 and 2 at 3.25 Å)"}, "lowest_mixture_of_other_formulas": [{"formula": "Mg2RuGa3", "space_group": "Cmcm", "share_of_atoms": 0.6, "formation_energy_eV_per_atom": -0.335, "structure_is_by_analogy": true}, {"formula": "MgGa", "space_group": "Cmcm", "share_of_atoms": 0.4, "formation_energy_eV_per_atom": -0.173, "structure_is_by_analogy": true}], "energy_above_that_mixture_meV_per_atom": 105}, "notes_on_the_results": {"notes": ["No moments survive from a start with parallel spins."]}, "run_times": {"relaxation_and_ground_state": ["The learned potential PET-MAD, first guess at the structure, which DFT may not use (10 atoms): 13 s on 4 vCPUs (AMD EPYC).", "r²SCAN single point, 4 runs (10 atoms): from 18 s (45 k-points, spin-polarised) to 39 s (648 k-points) on 4 vCPUs (Intel Xeon), summing to 1.7 min.", "r²SCAN relaxation (10 atoms, 192 k-points, 5 steps): 37 s on 4 vCPUs (Intel Xeon).", "r²SCAN single point with band energies (10 atoms, 320 k-points, bands at 140 k-points): 28 s on 16 vCPUs (Intel Xeon).", "Together these used 18 vCPU-minutes."]}}